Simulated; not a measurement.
{"material": "amorphous Ta₀.₆Mg₀.₄O₁.₉ on Si", "family": "amorphous insulators on silicon, germanium and other cubic channels", "design": {"channel": "Si", "host": "Ta", "guest": "Mg", "share": 0.4, "nitrogen": 0}, "what": "one periodic stack of amorphous Ta₀.₆Mg₀.₄O₁.₉ and Si(001), with two interfaces", "formula": "Mg16Ta24O92Si88", "method": "A stack is periodic, with two abrupt interfaces on Si(001), and has no native oxide, interlayer, hydrogen or fixed charge. The insulator has just enough extra anions to take the electrons of the faces' cut bonds. The insulator was melted and quenched between the faces by the learned potential PET-MAD, with every mass set to 25 u, under restraints that keep the channel whole, its back bonds free of anions, the anions apart and the film unpolarised. Then r²SCAN relaxed it for up to about eight steps at one k-point, with the channel's inner planes held, and lined up the two sides by the potentials at their atoms. The insulator's edges are medians over 6 cells of the glass alone, which PET-MAD quenched and r²SCAN relaxed. They are from PBE0 with 1/ε∞ of exact exchange, in one snapshot of PET-MAD's zero-point and 300 K vibrations. The channel's edges are HSE06's at r²SCAN's lattice, with the valence edge raised as spin–orbit coupling raises r²SCAN's. The code is our DFT code, but for the channel's lattice and spin–orbit shift and the glass's ε∞, which are VASP's.", "check_against_measurements": {"summary": "This method failed its check, against internal photoemission from one group on 12 channels and photoemission from seven groups on silicon. Between channels, a change in the insulator's conduction edge over the channel's valence edge was 0.68 eV off (root mean square), where 0.5 was allowed and predicting no change gives 0.70. A change of insulator was 0.69 eV off for electrons, against 0.64, and 0.87 for holes, against 0.92. Without silica, both were about twice as far off as predicting no change. Against internal photoemission, the conduction edges of insulators other than silica lay 0.5 eV too low on silicon, on average, and 0.5 eV too high on germanium. Barriers for holes were 0.7 eV too high on average, and Al₂O₃'s and HfO₂'s on silicon 0.9 to 2.3 eV too high. Nine of the alloy channels weren't compared, SiGe among them. The channel's gap, which the barrier for electrons subtracts, is unchecked, as are the density, the permittivity and the bonds.", "properties": {}}, "caveats": ["The potential feels no long-range field, and it sets where the ions near the interface end up, and so the interface's dipole. Melting eight pairs again in r²SCAN moved their mean barriers by up to 0.7 eV, and the standard errors leave that out.", "A stack has a gap if r²SCAN gives it over 0.3 eV at its one k-point. The others are averaged in, and the mean is unsound if they are the majority.", "By our own rule, a cell is partly crystallised if its cations' strongest Bragg peak is over half a perfect crystal's. Glassy ones have 0.15 to 0.4 of it, and some lie between.", "The hybrid's gaps of these glasses can miss those of real films by about 2 eV either way. Silica's is 9.9 eV against a measured 8.9 (Afanas'ev and Stesmans, 2000)."], "against_photoemission": "This very pair wasn't compared. In the check's Ta₂O₅ on Si, the barrier for holes is 0.53 eV above one group's measured value. This design may miss by another amount.", "this_stack": {"electron_barrier_ev": 0.508, "hole_barrier_ev": 4.65, "r2scan_gap_at_one_k_point_ev": 0.162}, "mean_of_all_stacks": {"electron_barrier_ev": 1.12, "hole_barrier_ev": 4.038, "percent_with_a_gap": 90.0}, "partly_crystallised": false, "strongest_bragg_peak_of_the_cations": 0.26, "mean_atom_of_the_channel_faces": {"bonds_to_insulator_anions": 2.0, "bonds_to_insulator_cations": 0.062, "bonds_along_the_face": 0.0, "share_with_under_four_bonds": 0.0}, "largest_force_left_ev_angstrom": 0.135, "quench_ps": 13.8, "structure_from_learned_potential": {"lattice_angstrom": [[10.88, 0.0, 0.0], [0.0, 10.88, 0.0], [0.0, 0.0, 32.487]], "sites_fractional": [["Si", 0.0253, 0.0151, 0.4154], ["Si", 0.2329, 0.2349, 0.4208], ["Si", 0.9595, 0.4657, 0.416], ["Si", 0.2744, 0.7739, 0.4131], ["Si", 0.4762, 0.9808, 0.4204], ["Si", 0.7807, 0.2369, 0.4248], ["Si", 0.5246, 0.5197, 0.4262], ["Si", 0.7241, 0.7381, 0.4228], ["Si", 0.1231, 0.3747, 0.3782], ["Si", 0.3758, 0.1286, 0.3786], ["Si", 0.1273, 0.8736, 0.3733], ["Si", 0.3841, 0.6191, 0.3785], ["Si", 0.6293, 0.3652, 0.3846], ["Si", 0.8803, 0.1204, 0.3746], ["Si", 0.6211, 0.8746, 0.3783], ["Si", 0.8612, 0.6232, 0.3783], ["Si", 0.0021, 0.2504, 0.3342], ["Si", 0.2529, 0.0039, 0.3343], ["Si", 0.995, 0.7445, 0.3358], ["Si", 0.2504, 0.5007, 0.3366], ["Si", 0.5033, 0.2526, 0.3376], ["Si", 0.7479, 0.9974, 0.3356], ["Si", 0.4993, 0.7499, 0.335], ["Si", 0.7429, 0.4931, 0.3365], ["Si", 0.125, 0.125, 0.293], ["Si", 0.375, 0.375, 0.293], ["Si", 0.125, 0.625, 0.293], ["Si", 0.375, 0.875, 0.293], ["Si", 0.625, 0.125, 0.293], ["Si", 0.875, 0.375, 0.293], ["Si", 0.625, 0.625, 0.293], ["Si", 0.875, 0.875, 0.293], ["Si", 0.0, 0.0, 0.2512], ["Si", 0.25, 0.25, 0.2512], ["Si", 0.0, 0.5, 0.2512], ["Si", 0.25, 0.75, 0.2512], ["Si", 0.5, 0.0, 0.2512], ["Si", 0.75, 0.25, 0.2512], ["Si", 0.5, 0.5, 0.2512], ["Si", 0.75, 0.75, 0.2512], ["Si", 0.125, 0.375, 0.2093], ["Si", 0.375, 0.125, 0.2093], ["Si", 0.125, 0.875, 0.2093], ["Si", 0.375, 0.625, 0.2093], ["Si", 0.625, 0.375, 0.2093], ["Si", 0.875, 0.125, 0.2093], ["Si", 0.625, 0.875, 0.2093], ["Si", 0.875, 0.625, 0.2093], ["Si", 0.0, 0.25, 0.1674], ["Si", 0.25, 0.0, 0.1674], ["Si", 0.0, 0.75, 0.1674], ["Si", 0.25, 0.5, 0.1674], ["Si", 0.5, 0.25, 0.1674], ["Si", 0.75, 0.0, 0.1674], ["Si", 0.5, 0.75, 0.1674], ["Si", 0.75, 0.5, 0.1674], ["Si", 0.125, 0.125, 0.1256], ["Si", 0.375, 0.375, 0.1256], ["Si", 0.125, 0.625, 0.1256], ["Si", 0.375, 0.875, 0.1256], ["Si", 0.625, 0.125, 0.1256], ["Si", 0.875, 0.375, 0.1256], ["Si", 0.625, 0.625, 0.1256], ["Si", 0.875, 0.875, 0.1256], ["Si", 0.0105, 0.9907, 0.0862], ["Si", 0.2448, 0.2559, 0.0839], ["Si", 0.9975, 0.509, 0.0832], ["Si", 0.255, 0.7427, 0.0815], ["Si", 0.4969, 0.0025, 0.0831], ["Si", 0.753, 0.2464, 0.0852], ["Si", 0.4939, 0.5065, 0.0836], ["Si", 0.7541, 0.7487, 0.082], ["Si", 0.1301, 0.395, 0.0424], ["Si", 0.3668, 0.1287, 0.0425], ["Si", 0.1307, 0.8701, 0.0416], ["Si", 0.3764, 0.6253, 0.0344], ["Si", 0.6256, 0.3786, 0.0475], ["Si", 0.8883, 0.1177, 0.0479], ["Si", 0.6336, 0.8866, 0.0425], ["Si", 0.8757, 0.6208, 0.0357], ["Si", 0.982, 0.2739, 0.0115], ["Si", 0.2438, 0.0047, 0.9988], ["Si", 0.9806, 0.7799, 0.9982], ["Si", 0.2767, 0.4663, 0.9891], ["Si", 0.4906, 0.2681, 0.0066], ["Si", 0.781, 0.9947, 0.0011], ["Si", 0.5409, 0.7389, 0.0014], ["Si", 0.7196, 0.5054, 0.998], ["O", 0.1994, 0.4265, 0.8415], ["O", 0.7597, 0.0749, 0.9588], ["Mg", 0.4281, 0.5031, 0.6797], ["O", 0.822, 0.6757, 0.8113], ["Mg", 0.2028, 0.4968, 0.5743], ["Mg", 0.3351, 0.023, 0.7655], ["O", 0.8945, 0.4861, 0.871], ["O", 0.9951, 0.5713, 0.7127], ["O", 0.0838, 0.7875, 0.6769], ["O", 0.8942, 0.7961, 0.7447], ["Ta", 0.7055, 0.6189, 0.6328], ["Ta", 0.1713, 0.5856, 0.8244], ["O", 0.0862, 0.588, 0.6179], ["Ta", 0.4089, 0.8697, 0.9213], ["Ta", 0.8207, 0.6335, 0.8665], ["O", 0.0051, 0.0333, 0.7608], ["Ta", 0.833, 0.9694, 0.7656], ["O", 0.87, 0.8785, 0.9888], ["O", 0.6788, 0.9031, 0.7843], ["Ta", 0.5847, 0.4569, 0.7664], ["O", 0.2383, 0.8409, 0.9143], ["O", 0.1993, 0.7338, 0.4557], ["Ta", 0.051, 0.2335, 0.5862], ["O", 0.4599, 0.3611, 0.7963], ["Ta", 0.0503, 0.0769, 0.8144], ["O", 0.038, 0.3983, 0.5703], ["O", 0.6766, 0.3784, 0.8165], ["O", 0.2112, 0.5316, 0.5141], ["O", 0.6796, 0.1843, 0.6656], ["Mg", 0.9324, 0.5144, 0.5978], ["Mg", 0.8232, 0.9762, 0.482], ["O", 0.471, 0.4355, 0.8795], ["O", 0.6617, 0.614, 0.8856], ["O", 0.0632, 0.261, 0.9694], ["O", 0.5959, 0.6978, 0.6009], ["O", 0.4327, 0.7141, 0.8949], ["O", 0.3405, 0.6244, 0.8302], ["Ta", 0.1912, 0.7181, 0.6289], ["Mg", 0.1235, 0.0885, 0.49], ["O", 0.2396, 0.4741, 0.9419], ["O", 0.2623, 0.588, 0.6792], ["O", 0.5336, 0.8105, 0.9572], ["Mg", 0.2834, 0.0846, 0.8617], ["O", 0.3292, 0.3695, 0.5619], ["Ta", 0.0461, 0.145, 0.9272], ["O", 0.3881, 0.0965, 0.6369], ["O", 0.4567, 0.1571, 0.5587], ["O", 0.1012, 0.6903, 0.8629], ["O", 0.892, 0.2274, 0.9116], ["O", 0.7771, 0.8174, 0.4595], ["O", 0.8821, 0.9812, 0.8232], ["O", 0.6317, 0.6248, 0.991], ["O", 0.0053, 0.5371, 0.4587], ["O", 0.6265, 0.6286, 0.4363], ["O", 0.851, 0.6799, 0.5929], ["Ta", 0.4308, 0.0245, 0.5202], ["Ta", 0.5618, 0.9485, 0.8261], ["Mg", 0.3373, 0.3979, 0.4996], ["O", 0.4279, 0.9789, 0.8764], ["O", 0.5759, 0.2236, 0.968], ["O", 0.2035, 0.2313, 0.6154], ["Ta", 0.1655, 0.5564, 0.7261], ["O", 0.7513, 0.5255, 0.7497], ["Mg", 0.4403, 0.7562, 0.5852], ["O", 0.8926, 0.7746, 0.8898], ["O", 0.1272, 0.9619, 0.8533], ["O", 0.6728, 0.2675, 0.8885], ["O", 0.131, 0.1218, 0.4281], ["O", 0.5784, 0.1199, 0.8258], ["O", 0.51, 0.0294, 0.4675], ["Mg", 0.8422, 0.319, 0.856], ["O", 0.6525, 0.8858, 0.8687], ["O", 0.1107, 0.8354, 0.5952], ["Ta", 0.5449, 0.2848, 0.8463], ["O", 0.0159, 0.7146, 0.5308], ["O", 0.5613, 0.9839, 0.6934], ["O", 0.8745, 0.3551, 0.435], ["O", 0.1721, 0.1966, 0.8943], ["O", 0.8616, 0.925, 0.5415], ["Mg", 0.6471, 0.3598, 0.655], ["O", 0.4576, 0.3506, 0.6396], ["Ta", 0.6072, 0.1487, 0.7193], ["O", 0.3814, 0.2367, 0.8596], ["Ta", 0.4024, 0.9623, 0.6705], ["O", 0.2229, 0.1279, 0.8018], ["O", 0.0227, 0.5555, 0.7903], ["O", 0.221, 0.6675, 0.767], ["Ta", 0.0724, 0.8325, 0.9001], ["O", 0.6029, 0.3331, 0.7235], ["O", 0.2621, 0.2676, 0.4681], ["Mg", 0.816, 0.9423, 0.8829], ["O", 0.357, 0.9604, 0.9689], ["O", 0.4701, 0.8853, 0.5472], ["O", 0.213, 0.4115, 0.7487], ["O", 0.1355, 0.0425, 0.9664], ["O", 0.3867, 0.3634, 0.9897], ["O", 0.7988, 0.7072, 0.6748], ["Ta", 0.3743, 0.2507, 0.6016], ["O", 0.5627, 0.6103, 0.8069], ["Ta", 0.7374, 0.2577, 0.9458], ["Ta", 0.1045, 0.6372, 0.4899], ["O", 0.7405, 0.1169, 0.7549], ["O", 0.9942, 0.979, 0.4627], ["O", 0.0512, 0.1416, 0.5403], ["O", 0.9723, 0.2168, 0.8296], ["O", 0.4588, 0.1396, 0.7463], ["O", 0.9731, 0.984, 0.9107], ["O", 0.7153, 0.4355, 0.9527], ["O", 0.9257, 0.1885, 0.6203], ["O", 0.3019, 0.6441, 0.5908], ["Ta", 0.5007, 0.5937, 0.8617], ["O", 0.2698, 0.0118, 0.511], ["O", 0.358, 0.8213, 0.6395], ["O", 0.7627, 0.1418, 0.4615], ["O", 0.4578, 0.4731, 0.4665], ["O", 0.8527, 0.9807, 0.7014], ["O", 0.8443, 0.3005, 0.9924], ["Ta", 0.9403, 0.8197, 0.5742], ["O", 0.0438, 0.7586, 0.9528], ["O", 0.3722, 0.8748, 0.4306], ["O", 0.4622, 0.5517, 0.7392], ["O", 0.4257, 0.8802, 0.7956], ["O", 0.8919, 0.9065, 0.6284], ["O", 0.772, 0.4603, 0.6195], ["Mg", 0.2815, 0.3107, 0.7977], ["Ta", 0.9184, 0.8294, 0.6805], ["Mg", 0.2786, 0.3642, 0.895], ["O", 0.2931, 0.9601, 0.7124], ["Mg", 0.82, 0.0799, 0.6488], ["O", 0.5978, 0.5375, 0.6677], ["Ta", 0.8878, 0.6202, 0.7592], ["Mg", 0.4103, 0.6951, 0.7775]]}, "structure_after_r2scan": {"lattice_angstrom": [[10.88, 0.0, 0.0], [0.0, 10.88, 0.0], [0.0, 0.0, 32.487]], "sites_fractional": [["Si", 0.0242, 0.0146, 0.4134], ["Si", 0.231, 0.2354, 0.4189], ["Si", 0.9586, 0.4646, 0.4139], ["Si", 0.2751, 0.7741, 0.4115], ["Si", 0.4764, 0.9804, 0.4191], ["Si", 0.7788, 0.2377, 0.4224], ["Si", 0.5236, 0.5189, 0.4243], ["Si", 0.7231, 0.7356, 0.4216], ["Si", 0.1231, 0.3764, 0.3772], ["Si", 0.3771, 0.1298, 0.3783], ["Si", 0.1265, 0.872, 0.3727], ["Si", 0.384, 0.6194, 0.3779], ["Si", 0.6286, 0.3656, 0.3842], ["Si", 0.8792, 0.1197, 0.3734], ["Si", 0.6217, 0.8744, 0.3779], ["Si", 0.861, 0.6229, 0.3778], ["Si", 0.002, 0.2501, 0.3336], ["Si", 0.253, 0.0039, 0.3341], ["Si", 0.9946, 0.7434, 0.3352], ["Si", 0.2508, 0.5016, 0.3358], ["Si", 0.504, 0.2532, 0.3369], ["Si", 0.7473, 0.9966, 0.3348], ["Si", 0.4993, 0.7506, 0.3346], ["Si", 0.7427, 0.4925, 0.3361], ["Si", 0.125, 0.125, 0.293], ["Si", 0.375, 0.375, 0.293], ["Si", 0.125, 0.625, 0.293], ["Si", 0.375, 0.875, 0.293], ["Si", 0.625, 0.125, 0.293], ["Si", 0.875, 0.375, 0.293], ["Si", 0.625, 0.625, 0.293], ["Si", 0.875, 0.875, 0.293], ["Si", 0.0, 0.0, 0.2512], ["Si", 0.25, 0.25, 0.2512], ["Si", 0.0, 0.5, 0.2512], ["Si", 0.25, 0.75, 0.2512], ["Si", 0.5, 0.0, 0.2512], ["Si", 0.75, 0.25, 0.2512], ["Si", 0.5, 0.5, 0.2512], ["Si", 0.75, 0.75, 0.2512], ["Si", 0.125, 0.375, 0.2093], ["Si", 0.375, 0.125, 0.2093], ["Si", 0.125, 0.875, 0.2093], ["Si", 0.375, 0.625, 0.2093], ["Si", 0.625, 0.375, 0.2093], ["Si", 0.875, 0.125, 0.2093], ["Si", 0.625, 0.875, 0.2093], ["Si", 0.875, 0.625, 0.2093], ["Si", 0.0, 0.25, 0.1674], ["Si", 0.25, 0.0, 0.1674], ["Si", 0.0, 0.75, 0.1674], ["Si", 0.25, 0.5, 0.1674], ["Si", 0.5, 0.25, 0.1674], ["Si", 0.75, 0.0, 0.1674], ["Si", 0.5, 0.75, 0.1674], ["Si", 0.75, 0.5, 0.1674], ["Si", 0.125, 0.125, 0.1256], ["Si", 0.375, 0.375, 0.1256], ["Si", 0.125, 0.625, 0.1256], ["Si", 0.375, 0.875, 0.1256], ["Si", 0.625, 0.125, 0.1256], ["Si", 0.875, 0.375, 0.1256], ["Si", 0.625, 0.625, 0.1256], ["Si", 0.875, 0.875, 0.1256], ["Si", 0.0097, 0.9908, 0.0867], ["Si", 0.2454, 0.2545, 0.0833], ["Si", 0.9984, 0.5075, 0.0828], ["Si", 0.2557, 0.7418, 0.0812], ["Si", 0.4956, 0.0022, 0.0829], ["Si", 0.7518, 0.2479, 0.0851], ["Si", 0.4935, 0.5067, 0.0829], ["Si", 0.7535, 0.7484, 0.0822], ["Si", 0.1295, 0.3922, 0.0414], ["Si", 0.3649, 0.1263, 0.0408], ["Si", 0.1272, 0.8674, 0.0422], ["Si", 0.3754, 0.625, 0.0322], ["Si", 0.6226, 0.3766, 0.0462], ["Si", 0.8864, 0.1166, 0.0487], ["Si", 0.6322, 0.8852, 0.0426], ["Si", 0.8728, 0.6185, 0.0356], ["Si", 0.9805, 0.2694, 0.0115], ["Si", 0.2375, 0.9989, 0.9985], ["Si", 0.9765, 0.7779, 0.9994], ["Si", 0.2736, 0.4651, 0.9884], ["Si", 0.4864, 0.2677, 0.005], ["Si", 0.7809, 0.9928, 0.0025], ["Si", 0.5422, 0.7392, 0.0003], ["Si", 0.7154, 0.5056, 0.9974], ["O", 0.1967, 0.4226, 0.8406], ["O", 0.7576, 0.0757, 0.9607], ["Mg", 0.4174, 0.4975, 0.6788], ["O", 0.8204, 0.6652, 0.811], ["Mg", 0.1934, 0.4916, 0.5719], ["Mg", 0.3272, 0.0165, 0.7637], ["O", 0.8949, 0.4755, 0.8689], ["O", 0.9839, 0.5598, 0.7114], ["O", 0.0721, 0.7807, 0.676], ["O", 0.8799, 0.7885, 0.7428], ["Ta", 0.6938, 0.6153, 0.6297], ["Ta", 0.1675, 0.5821, 0.8243], ["O", 0.0753, 0.5802, 0.6162], ["Ta", 0.4055, 0.862, 0.9214], ["Ta", 0.8188, 0.6217, 0.8661], ["O", 0.9977, 0.0223, 0.7592], ["Ta", 0.8243, 0.9622, 0.7636], ["O", 0.8692, 0.8782, 0.9879], ["O", 0.6699, 0.8967, 0.782], ["Ta", 0.5744, 0.4487, 0.766], ["O", 0.2343, 0.832, 0.911], ["O", 0.2011, 0.7313, 0.4544], ["Ta", 0.0418, 0.2296, 0.584], ["O", 0.4509, 0.3523, 0.795], ["Ta", 0.0432, 0.0679, 0.8128], ["O", 0.0275, 0.3938, 0.5677], ["O", 0.6681, 0.3686, 0.8146], ["O", 0.2081, 0.5298, 0.5126], ["O", 0.6722, 0.1811, 0.6636], ["Mg", 0.9206, 0.5102, 0.5942], ["Mg", 0.8209, 0.9776, 0.4792], ["O", 0.4626, 0.4278, 0.8784], ["O", 0.6582, 0.6017, 0.8832], ["O", 0.0589, 0.2521, 0.9686], ["O", 0.585, 0.6929, 0.5976], ["O", 0.4285, 0.6975, 0.8999], ["O", 0.3339, 0.6283, 0.832], ["Ta", 0.1809, 0.7082, 0.6289], ["Mg", 0.1236, 0.0971, 0.4869], ["O", 0.2322, 0.4716, 0.941], ["O", 0.2482, 0.5782, 0.68], ["O", 0.5374, 0.8168, 0.9562], ["Mg", 0.2754, 0.0749, 0.8611], ["O", 0.3221, 0.3656, 0.5601], ["Ta", 0.0392, 0.1377, 0.9266], ["O", 0.3736, 0.0921, 0.6356], ["O", 0.4527, 0.1546, 0.5581], ["O", 0.09, 0.6832, 0.8621], ["O", 0.8857, 0.2203, 0.9104], ["O", 0.7766, 0.8161, 0.4582], ["O", 0.8736, 0.9734, 0.8213], ["O", 0.6308, 0.6255, 0.987], ["O", 0.0053, 0.5362, 0.4568], ["O", 0.625, 0.6271, 0.436], ["O", 0.8409, 0.6758, 0.59], ["Ta", 0.4271, 0.0227, 0.5186], ["Ta", 0.5543, 0.9411, 0.8249], ["Mg", 0.3324, 0.3969, 0.4972], ["O", 0.4224, 0.9676, 0.875], ["O", 0.5693, 0.222, 0.9654], ["O", 0.1941, 0.2313, 0.613], ["Ta", 0.1533, 0.5438, 0.7277], ["O", 0.7414, 0.5192, 0.7487], ["Mg", 0.4277, 0.7521, 0.5836], ["O", 0.8865, 0.7646, 0.8897], ["O", 0.1189, 0.9535, 0.8512], ["O", 0.6668, 0.2637, 0.8873], ["O", 0.1298, 0.1219, 0.4244], ["O", 0.573, 0.1124, 0.8249], ["O", 0.5103, 0.0268, 0.4668], ["Mg", 0.8384, 0.3078, 0.8561], ["O", 0.6474, 0.8728, 0.8657], ["O", 0.1029, 0.8262, 0.595], ["Ta", 0.5393, 0.277, 0.8462], ["O", 0.0126, 0.7118, 0.529], ["O", 0.5538, 0.9799, 0.69], ["O", 0.8746, 0.3542, 0.4332], ["O", 0.1628, 0.1891, 0.8924], ["O", 0.857, 0.9222, 0.5396], ["Mg", 0.6374, 0.3568, 0.6528], ["O", 0.4486, 0.3453, 0.6383], ["Ta", 0.6, 0.1436, 0.7171], ["O", 0.3745, 0.2272, 0.8584], ["Ta", 0.3929, 0.9577, 0.6686], ["O", 0.2161, 0.1199, 0.8002], ["O", 0.0235, 0.5528, 0.7866], ["O", 0.2195, 0.6562, 0.7667], ["Ta", 0.0662, 0.8249, 0.901], ["O", 0.5927, 0.3277, 0.7219], ["O", 0.2523, 0.2642, 0.4675], ["Mg", 0.8115, 0.9299, 0.8801], ["O", 0.3481, 0.9506, 0.9678], ["O", 0.4587, 0.8835, 0.5466], ["O", 0.2034, 0.3968, 0.7474], ["O", 0.131, 0.0325, 0.9642], ["O", 0.3836, 0.3609, 0.9861], ["O", 0.7857, 0.7041, 0.672], ["Ta", 0.366, 0.2469, 0.5996], ["O", 0.5526, 0.6006, 0.8068], ["Ta", 0.7339, 0.2552, 0.9464], ["Ta", 0.1034, 0.6361, 0.4876], ["O", 0.7332, 0.1112, 0.7528], ["O", 0.9931, 0.9836, 0.4612], ["O", 0.0481, 0.1373, 0.5385], ["O", 0.9656, 0.2085, 0.8272], ["O", 0.4511, 0.1322, 0.7436], ["O", 0.966, 0.9759, 0.9091], ["O", 0.7143, 0.4337, 0.952], ["O", 0.9175, 0.1829, 0.6182], ["O", 0.2934, 0.6352, 0.5913], ["Ta", 0.4934, 0.5871, 0.8629], ["O", 0.2668, 0.0149, 0.5089], ["O", 0.3489, 0.8146, 0.6387], ["O", 0.7598, 0.1445, 0.4599], ["O", 0.455, 0.4684, 0.4641], ["O", 0.8427, 0.9759, 0.6995], ["O", 0.844, 0.2981, 0.9912], ["Ta", 0.9339, 0.8137, 0.5713], ["O", 0.0407, 0.7543, 0.9534], ["O", 0.372, 0.8751, 0.4294], ["O", 0.4553, 0.5458, 0.7379], ["O", 0.4193, 0.8746, 0.7937], ["O", 0.8839, 0.9016, 0.6263], ["O", 0.7604, 0.4569, 0.6167], ["Mg", 0.2738, 0.3015, 0.798], ["Ta", 0.9069, 0.8247, 0.6783], ["Mg", 0.2715, 0.3573, 0.8955], ["O", 0.285, 0.9539, 0.7107], ["Mg", 0.8114, 0.0748, 0.6467], ["O", 0.5855, 0.5344, 0.6648], ["Ta", 0.8783, 0.6134, 0.7574], ["Mg", 0.4054, 0.6879, 0.7776]]}, "definitions": "The barrier for holes is the channel's valence edge less the insulator's, and that for electrons is the insulator's conduction edge less the channel's. By our own rule, the glass's valence edge passes over one filled level for every 20 anions, which in oxides usually puts it 0.2 to 0.7 eV under the highest, and with nitrogen can put it further. Its conduction edge passes over up to as many empty levels that are spread over fewer than ten atoms.", "run_times": ["r²SCAN and HSE06 on the channel's crystal in our DFT code (8 atoms): 26 s on 16 vCPUs (Intel Xeon).", "melt, quench and vibrations of the glass with PET-MAD, 6 runs (107 atoms): 2,184 to 2,443 s each on 4 vCPUs (AMD EPYC).", "r²SCAN relaxation of the glass in our DFT code, 6 runs (107 atoms): 145 to 549 s each on 16 vCPUs (AMD EPYC, Intel Xeon).", "levels of the glass in our DFT code, once with HSE06 and twice with dielectric-dependent PBE0, 6 runs (107 atoms): 219 to 254 s each on 16 vCPUs (AMD EPYC).", "melt and quench of the insulator on the channel with PET-MAD, 10 runs (220 atoms): 977 to 1,294 s each on 16 vCPUs (AMD EPYC).", "r²SCAN relaxation of the stack in our DFT code, 10 runs (220 atoms): 113 to 414 s each on 16 vCPUs (AMD EPYC, Intel Xeon)."]}